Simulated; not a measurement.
{"fragment": "F", "formula": "F", "covered_by": "Al*, 16 in the cell, or 15.8 a nm²", "face": "RhAl(110)", "about": "Part of a network of reactions for the thermal atomic layer deposition of RhAl on itself. The slab was cut from the crystal at rev-vdW-DF2's lattice (a = 2.990 Å), and is 6.4 Å thick, with its lowest 50% of atoms held and Al and Rh outermost. In rev-vdW-DF2 it had the lowest surface energy of 8 endings of 5 low-index faces that aren't polar, each in its smallest cell, at chemical potentials midway between those of the film's equilibria with its two neighbouring solids. In rev-vdW-DF2's tests of this slab with Cl, CO and an adatom, a finer k-mesh than the energies' moved an energy of adsorption by up to 0.04 eV (2.3%), a wider cell (where the site was the same) by 0.009 eV (0.5%), and more held layers by 0.06 eV (3.7%), where the percentages are of those energies' mean size.", "method": "Plane-wave PAW DFT in our DFT code. rev-vdW-DF2 made the structures and vibrations, from starts that learned potentials proposed, and r²SCAN+rVV10, optB88-vdW and RPBE are single points on those structures. optB88-vdW is close kin to rev-vdW-DF2, so their agreement shows little. RPBE has no dispersion, so it binds large fragments too weakly, to the slab and to each other. A star marks what is adsorbed. Energies are electronic, with no zero-point energy unless they say so. PET-MAD ran with D3 dispersion. The slab is Al32Rh32, with its lowest 32 atoms held, in a cell of 1.01 nm² by 25 Å, with a dipole correction. Its k-mesh is 2×2 shifted for structures and 3×3 for energies, which are extrapolated from a Gaussian smearing of 0.2 eV. Each energy had a search for lower electronic states. rev-vdW-DF2's also tested for a magnet, and the other methods have spin only where it found one. In a bond or a structure the slab's atoms are marked (s) and the layer's (l), and z is from the slab's highest atom under the layer alone. Atoms count as bonded within 1.22 times the sum of their covalent radii plus 0.1 Å, and hollows of different stacking aren't told apart. Wavenumbers are with the slab held still, so by the reduced mass the stretch of a bond to one of its atoms is too low, by up to about half where that atom is much the lighter. The layer is held still too, so the stretch of a heavy atom's bond to one of its light atoms can be several times too low. The layer serves as the surface. Its atoms stay near their places in the lowest arrangement found in which all touch the slab, and none of the slab's moves by over about 1.8 Å. Each energy is taken against that layer alone. Whatever the equation names is added to the whole layer. Whether such a layer would form, or last at a process's temperature, isn't tested here.", "the_layer_alone_in_rev-vdW-DF2": {"copies_by_their_bonds": {"Al to 1 Al and 1 Rh": 4, "Al to 1 Al and 2 Rh": 4, "Al to 2 Al and 1 Rh": 4, "Al to 2 Al": 2, "Al to 2 Al and 2 Rh": 2}, "contacts_of_bonding_length_between_copies": {"Al–Al": 48}}, "known_errors": ["Against 9 binding energies of H, O and small molecules on Ru, Rh and Ir, derived from measurements, the mean absolute error was 0.33 eV (29% of the mean size) in rev-vdW-DF2, 0.49 (43%) in r²SCAN+rVV10, 0.33 (29%) in optB88-vdW and 0.29 (25%) in RPBE. In rev-vdW-DF2, all of them were too strong. RPBE's error is mostly that of NH₃ and two alkanes, which it binds too weakly or not at all. In rev-vdW-DF2, 7 differences between them of over 0.2 eV (0.61 on average) were 25% off, and 100% had the right sign. So rev-vdW-DF2 missed our pass mark (0.2 eV and 25%, with differences under 50% off and 85% right in sign). Trends between faces are barely tested. No measured case had a halogen, a precursor or a large ligand, or was on Mo or a compound.", "That check is of clean faces. Among spectators only two values were checked, water's binding among O on Ru and CO's barrier to burning among O on Rh (with 0.44 of a layer, against the measured 0.5), and the mean absolute error was 0.18 eV (20% of the mean size) in rev-vdW-DF2, 0.33 (37%) in r²SCAN+rVV10, 0.18 (21%) in optB88-vdW and 0.27 (30%) in RPBE. These are too few for a pass.", "A lower arrangement may exist. A fragment that is no step's reactant has seldom had such a start.", "Of 161 random states and tops on covered faces, a search twice as long from another seed found one lower by over 0.1 eV for 29 (18%), by 1.12 eV at most, and only a higher one for 25. It found one for 1 of the 2 that had none.", "In 14 random cases with no spin in the narrower cells, VASP's r²SCAN+rVV10 gave the saddles' heights over their two ends within 0.008 eV of this program's on average (1.0% of their mean size), and 0.04 eV at worst."], "search": "The learned potential PET-MAD relaxed 32 starts. Another learned potential relaxed the lowest again, with more starts. DFT relaxed 5 of the proposed structures.", "reaction": "F(g) → F*", "its_energy_eV": {"covered": {"rev-vdW-DF2": -5.67, "r²SCAN+rVV10": -5.4, "optB88-vdW": -5.75, "RPBE": -5.3, "range": "0.45 eV, 8% of their mean size (0.35 eV without RPBE)", "signs": "agree"}, "clean": {"rev-vdW-DF2": -4.72, "r²SCAN+rVV10": -4.56, "optB88-vdW": -4.76, "RPBE": -4.29}}, "rise_from_the_clean_face_eV": {"rev-vdW-DF2": -0.95, "r²SCAN+rVV10": -0.85, "optB88-vdW": -0.99, "RPBE": -1.01, "range": "0.16 eV, 17% of their mean size (0.14 eV without RPBE)", "signs": "agree"}, "in_rev-vdW-DF2": {"bonded": "F to 1 Al", "bonded_on_the_clean_face": "F to 1 Al", "bonds_to_the_slab_Å": {"F1–Al(l)": [1.68]}, "bader_charge_e": -0.89, "work_function_eV": {"the_layer_alone": 4.21, "with_it": 4.86}, "structure_Å": "F1 0.00 0.00 4.92; Al(l) 0.00 0.00 3.24"}, "doubts": ["Some of these results are doubtful; see the notes after them."], "notes_on_the_results": {"doubts": ["F* moves distant atoms of the slab or the layer by up to 0.74 Å, so its energy may include a change of the face itself."]}, "run_times": ["a search for a fragment's layers with the learned potential PET-MAD (84 atoms): 952 s on 16 vCPUs (AMD EPYC).", "anneals by molecular dynamics, and relaxations with a learned potential, and not DFT (80 atoms): 127 s on one shared H100.", "relaxations with a learned potential, and not DFT, 2 runs (80 to 81 atoms): 1 to 5 s each on one shared H100.", "rev-vdW-DF2 relaxation of a slab in our DFT code, 8 runs (80 to 81 atoms): 39 to 171 s each on 16 vCPUs (AMD EPYC, Intel Xeon).", "rev-vdW-DF2 single point on a slab in our DFT code, with a search for lower electronic states, 4 runs (80 to 81 atoms): 18 to 254 s each on 16 vCPUs (AMD EPYC).", "a search for a fragment's poses with the learned potential PET-MAD (81 atoms): 86 s on 16 vCPUs (AMD EPYC).", "r²SCAN+rVV10 single point on a slab in our DFT code, with a search for lower electronic states, 2 runs (80 to 81 atoms): 91 to 379 s each on 16 vCPUs (AMD EPYC, Intel Xeon).", "optB88-vdW single point on a slab in our DFT code, with a search for lower electronic states, 2 runs (80 to 81 atoms): 45 to 92 s each on 16 vCPUs (Intel Xeon).", "RPBE single point on a slab in our DFT code, with a search for lower electronic states, 2 runs (80 to 81 atoms): 36 to 141 s each on 16 vCPUs (AMD EPYC, Intel Xeon).", "rev-vdW-DF2 force constants of an adsorbate by finite differences in our DFT code (81 atoms): 52 s on 16 vCPUs (AMD EPYC)."]}